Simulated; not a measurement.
{"reaction": "[Sb(OH)₃] + C₆H₈O₇ ⇌ [Sb(C₆H₆O₇)(OH)(H₂O)] + H₂O", "what": "Exchange of hydroxide, oxide or water for C₆H₈O₇, to give Sb(III) with 1 × citrate, at a net charge of 0", "ligand": {"name": "citrate", "as_a_neutral_molecule": "C₆H₈O₇", "SMILES_without_its_movable_protons,_and_with_its_donors_numbered": "[O-:1]C(CC([O-:4])=[O:5])(CC([O-:6])=[O:7])C([O-:2])=[O:3]"}, "about": "An equilibrium in water at 25 °C and infinite dilution, of the sort that decides what wet etches, cleans and polishes dissolve and keep in solution. A complex here has one central atom, and is given in its lowest form found, with whatever number of bound waters that has. Ions and ligands are crossed to fill series, so many of these species would really precipitate, polymerise or react further, or form too slowly to be seen, and none of that is considered.", "series": ["Exchange of hydroxide, oxide or water for C₆H₈O₇, to give M(III) with 1 × citrate, at a net charge of 0", "Exchange of hydroxide, oxide or water for L, with a charge of 0, to give Sb(III) with 1 × L, at a net charge of 0", "Exchange of hydroxide, oxide or water for C₆H₈O₇, to give Sb(III) with n × citrate, at a net charge of 0", "Exchange of hydroxide, oxide or water for C₆H₈O₇, to give Sb(III) with 1 × citrate, at a net charge of q"], "method": {"solvent": "There are two models of the water, both inside a continuum. The fuller one gives each solute 12 explicit outer waters, beyond any that are bound to its centre. The other has no outer waters. The continuum has no hydrogen bonds, and hydrates small or highly charged ions too weakly, so without outer waters a reaction that neutralises charge is often too favourable by many powers of ten.", "structures": "The learned potential OrbMol-v2, with a cheap continuum and corrections from DFT, searched the number of bound waters, the donors, the protons' places, the shape and the conformation. The lowest forms were then relaxed in B3LYP-D4 by PySCF, in C-PCM water with SMD's radii, with def2-SVP on H to F, def2-TZVP on heavier atoms (less the main groups' f functions), and diffuse functions on N, chalcogens and halogens. They were ranked by their free energy in ωB97M-V, the main method, less 8 kJ/mol for each bound water, which is our estimate of its gain from outer waters. The lowest was given outer waters, as were any close second and any likely form with one or two more bound waters, which may last only among outer ones. The lowest of those was then taken, by that method and the potential's vibrations, or by DFT's own where those were in doubt. It's used in every method. The model with no outer waters uses the form from which that cluster was begun, which needn't be its own lowest. Except under its clusters, a species is described below as it is with no outer waters.", "outer_waters": "The learned potential searched about 250 arrangements of the outer waters on that form, and B3LYP-D4 relaxed the whole of the likeliest cluster in which the solute keeps its protons and ligands. Its vibrations are from one-sided differences of DFT's forces, less the potential's estimate of their anharmonic error. A solute X has the chemical potential of X(H₂O)₁₂, less that of (H₂O)₁₂ at a twelfth of the liquid's concentration. One minimum so stands for the liquid's many arrangements. Bound waters may come off as it relaxes, which leaves more than 12 outer ones, and those further ones are subtracted at water's own chemical potential. The solute's conformation isn't searched again among the waters, so it may keep an inner hydrogen bond that they would really open. A free ligand, or an ion with only water's ligands, usually has the mean of two or three independent searches. Any CCSD(T) value with outer waters is ωB97M-V's, plus what CCSD(T) changes in the reaction without them, in which each proton is for this counted as H₃O⁺ less H₂O. There is none if a species has another form among the waters.", "free_energies": "All methods share the terms for nuclear motion: a rigid rotor with B3LYP-D4's unscaled harmonic vibrations, from differences of its forces, with Grimme's free-rotor entropy for modes under about 100 cm⁻¹. Small imaginary wavenumbers, which waters' nearly free turns often give, count as real. The terms include the spin's multiplicity and the symmetry number, which for a complex and its clusters is that of its donors on the nearest ideal polyhedron, halved if it's chiral and its ligand isn't. A linear complex has the whole molecule's, if that is larger. Other forms, conformers and orbital degeneracy aren't counted. Solutes are at 1 mol/L, and water is the pure liquid.", "open_forms": "Where one of the free ligand's lowest forms was closed by a hydrogen bond from an acidic OH, its open conformers were searched too, and the lowest was also given outer waters, unless it lay far higher.", "energies": "Final energies are single points by PySCF, in the def2-TZVPD basis with density fitting, in SMD's continuum of water at 25 °C, with SMD18's radii for Br and I and at least 2 Å for each metal. Elements past Kr have def2's scalar-relativistic core potentials, and there is no other relativity, no spin–orbit coupling and no counterpoise correction. The second continuum is C-PCM, with 1.2 times the van der Waals radii (1.32 Å for H, and at least 2.4 Å for metals) and no surface tensions. The values in a vacuum are on the same structures. There most ions with two or more negative charges don't bind their last electrons, which only the basis holds in. CCSD(T) is a composite estimate of its basis limit in a vacuum, with ωB97M-V's solvation energy added: Hartree–Fock in quadruple zeta, MP2's correlation extrapolated from triple and quadruple zeta (both by PySCF), and Psi4's DLPNO-CCSD(T) less its local MP2 in triple zeta, with its normal cut-offs, but for a tight one on pairs and looser ones on triples. The bases are jun-cc-pV(n+d)Z for H, B to F and Al to Cl, cc-pwCVnZ for the d block, and aug-cc-pwCVnZ less its highest diffuse shell for the heavier p block, with core potentials from Cu on. The d block's outer cores and the heavier p block's d shells are correlated, and other cores are frozen. On 14 small reactions of ours, the local approximation was 0.014 eV (0.6% of their mean size) from canonical CCSD(T) on average, and at most 0.04 eV (3%), and bound every complex a little too weakly.", "water": "With outer waters, a water molecule's chemical potential is the step from (H₂O)₁₂ to (H₂O)₁₃, by the means of about 16 searches of each. Without them, it's that of one molecule in the continuum, at 55.34 mol/L.", "properties": "Charges, spins and Wiberg's bond orders are of ωB97M-V's orbitals in SMD, in intrinsic atomic orbitals that are built on the free atoms' Hartree–Fock orbitals. The frontier levels are that calculation's too, where the lowest empty one is often a diffuse state, and the dipole is about the centre of mass.", "tests": "Of 464 species that were searched again with twice the starts, 13 came out over 14 kJ/mol lower with outer waters, which is 2.5 powers of ten in a constant, and 13 as much higher. The largest fall was 25 kJ/mol. Of 925 searches of outer waters on ions that had several, 1 ended over 25 kJ/mol above their middle one, or the lower of two. Such a stray is left out, but wouldn't be noticed in a complex with a ligand, which nearly always has only one. In 189 reactions with no outer waters, ωB97M-V/def2-QZVPPD was 2.9 kJ/mol from the main method on average (4.2% of their free energies' mean size). In 189 reactions with no outer waters, ωB97M-V by Psi4 was 0.9 kJ/mol from the main method on average (1.3% of their free energies' mean size).", "runs": "The runs below include those on rival forms, whose warnings needn't apply to the forms that are used."}, "results": [{"model": "with 12 outer waters", "equation": "[Sb(OH)₃] + C₆H₈O₇ ⇌ [Sb(C₆H₆O₇)(OH)(H₂O)] + H₂O", "known_error": "We found too few measured constants of this sort to check it. As a rough guide, this is the check of our binding constants. Against 553 binding constants that were measured, or follow from measured constants, ωB97M-V's values with 12 outer waters were 2.5 powers of ten off on average (50% of their mean size), with a mean error of +1.8.", "scatter": "Independent searches of one solute's outer waters scatter by about 6 kJ/mol, which here is a standard deviation of about 1.4 in the value.", "log₁₀ K of exchange": {"ωB97M-V": 5.8, "PBE0-D3(BJ)": 5.2, "r²SCAN-D4": 4.1}, "agreement": "The 3 methods agree in sign, and span 1.7, or 29% of ωB97M-V's value. They share the structures and the model of the water, whose errors aren't in that spread."}, {"model": "with no outer waters", "equation": "[Sb(OH)₃] + C₆H₈O₇ ⇌ [Sb(C₆H₆O₇)(OH)] + 2 H₂O", "known_error": "We found too few measured constants of this sort to check it. As a rough guide, this is the check of our binding constants. Against 553 binding constants that were measured, or follow from measured constants, ωB97M-V's values with no outer waters were 9.3 powers of ten off on average (185% of their mean size), with a mean error of +9.3.", "log₁₀ K of exchange": {"ωB97M-V": 5.0, "PBE0-D3(BJ)": 4.7, "r²SCAN-D4": 3.9, "LC-ωPBE-D3(BJ)": 5.7, "CCSD(T)": 4.4}, "agreement": "The 5 methods agree in sign, and span 1.8, or 36% of ωB97M-V's value. They share the structures and the model of the water, whose errors aren't in that spread.", "in_another_continuum": {"ωB97M-V in C-PCM": 5.1}}], "free_energy's_parts_kJ_per_mol": {"ωB97M-V energy in a vacuum": -40.8, "ωB97M-V SMD solvation": 17.3, "B3LYP-D4 nuclear motion, with spin and symmetry": -4.7, "total with no outer waters": -28.3, "ωB97M-V change to the model with outer waters": -4.6, "total with 12 outer waters": -32.9}, "species": [{"species": "[Sb(OH)₃]", "spin": "singlet", "coordination_number": 3, "shape": "trigonal pyramidal", "bonds_to_the_centre": [{"donor": "OH", "B3LYP-D4_lengths_Å": [2.009, 2.013, 2.023], "ωB97M-V_bond_orders": [0.71, 0.71, 0.69]}], "ωB97M-V_charges_e": {"Sb": 1.64, "OH, on average": -0.55}, "most_positive_proton": {"on": "O", "ωB97M-V_charge_e": 0.399, "B3LYP-D4_bond_length_Å": 0.972}, "ωB97M-V_levels_eV": {"highest filled": -9.893, "lowest empty": 0.822}, "ωB97M-V_dipole_D": 8.41, "ωB97M-V_SMD_solvation_energy_kJ_per_mol": -112.7, "CCSD_T1_diagnostic": 0.017, "B3LYP-D4_zero_point_energy_kJ_per_mol": 98.9, "B3LYP-D4_symmetric_stretch_of_the_bonds_to_the_centre_cm⁻¹": 568, "symmetry_number": 3, "searched": {"relaxations by the learned potential": 264, "constitutions ranked by DFT": 8, "forms that DFT began to relax": 7}, "other_forms": [{"form": "[Sb(OH)₃(H₂O)]", "spin": "singlet", "shape": "seesaw", "donors": {"OH": 3, "H₂O": 1}, "free_energy_above_it_with_no_outer_waters_kJ_per_mol": {"ωB97M-V": 10.8, "PBE0-D3(BJ)": 11.5, "r²SCAN-D4": 9.5, "LC-ωPBE-D3(BJ)": 12.9}}], "forms_compared_with_outer_waters": {"about": "Each is from its own search, and as DFT left it. Their free energies are by ωB97M-V and the learned potential's vibrations, and are unsure by about 10 kJ/mol. ", "forms": [{"form": "[Sb(OH)₃]", "spin": "singlet", "shape": "trigonal pyramidal", "donors": {"OH": 3}, "free_energy_kJ_per_mol": 0}, {"form": "[Sb(OH)₃(H₂O)]", "spin": "singlet", "shape": "seesaw", "donors": {"OH": 3, "H₂O": 1}, "free_energy_kJ_per_mol": 4}]}, "its_clusters_with_outer_waters": [{"hydrogen_bonds_given_to_the_outer_waters": 3, "hydrogen_bonds_taken_from_them": 4, "ωB97M-V_charge_on_them_e": -0.1, "B3LYP-D4_bonds_to_the_centre_Å": {"OH": [2.003, 2.014, 2.031]}, "ωB97M-V_chemical_potential_less_that_with_no_outer_waters_kJ_per_mol": 12.0}, {"hydrogen_bonds_given_to_the_outer_waters": 3, "hydrogen_bonds_taken_from_them": 4, "ωB97M-V_charge_on_them_e": -0.09, "B3LYP-D4_bonds_to_the_centre_Å": {"OH": [2.003, 2.004, 2.029]}, "ωB97M-V_chemical_potential_less_that_with_no_outer_waters_kJ_per_mol": 17.4}]}, {"species": "C₆H₈O₇", "spin": "singlet", "the_ligands'_movable_protons_are_on": {"alcohol O": 1, "carboxyl O (like atom 4)": 2, "carboxyl O (like atom 2)": 1}, "most_positive_proton": {"on": "O", "ωB97M-V_charge_e": 0.437, "B3LYP-D4_bond_length_Å": 0.977}, "ωB97M-V_most_negative_donor's_charge_e": -0.63, "ωB97M-V_levels_eV": {"highest filled": -10.718, "lowest empty": 0.805}, "ωB97M-V_dipole_D": 6.27, "ωB97M-V_SMD_solvation_energy_kJ_per_mol": -93.7, "CCSD_T1_diagnostic": 0.0152, "B3LYP-D4_zero_point_energy_kJ_per_mol": 398.0, "symmetry_number": 1, "searched": {"relaxations by the learned potential": 528, "constitutions ranked by DFT": 5, "forms that DFT began to relax": 12}, "other_forms": [{"form": "C₆H₈O₇", "spin": "singlet", "the_ligands'_movable_protons_are_on": {"alcohol O": 1, "carboxyl O (like atom 4)": 2, "carboxyl O (like atom 2)": 1}, "conformation": "closed by a hydrogen bond from an acidic OH to another of its oxygens", "free_energy_above_it_with_no_outer_waters_kJ_per_mol": {"ωB97M-V": 4.2, "PBE0-D3(BJ)": 1.1, "r²SCAN-D4": 2.1, "LC-ωPBE-D3(BJ)": 2.2}}], "forms_compared_with_outer_waters": {"about": "Each is from its own search, and as DFT left it. Their free energies are by ωB97M-V and the learned potential's vibrations, and are unsure by about 10 kJ/mol. ", "forms": [{"form": "C₆H₈O₇", "spin": "singlet", "the_ligands'_movable_protons_are_on": {"alcohol O": 1, "carboxyl O (like atom 4)": 2, "carboxyl O (like atom 2)": 1}, "free_energy_kJ_per_mol": 0}, {"form": "C₆H₈O₇", "spin": "singlet", "the_ligands'_movable_protons_are_on": {"alcohol O": 1, "carboxyl O (like atom 4)": 2, "carboxyl O (like atom 2)": 1}, "conformation": "closed by a hydrogen bond from an acidic OH to another of its oxygens", "free_energy_kJ_per_mol": 3}]}, "its_clusters_with_outer_waters": [{"hydrogen_bonds_given_to_the_outer_waters": 3, "hydrogen_bonds_taken_from_them": 6, "ωB97M-V_charge_on_them_e": 0.13, "ωB97M-V_chemical_potential_less_that_with_no_outer_waters_kJ_per_mol": -11.0}, {"hydrogen_bonds_given_to_the_outer_waters": 3, "hydrogen_bonds_taken_from_them": 5, "ωB97M-V_charge_on_them_e": 0.15, "ωB97M-V_chemical_potential_less_that_with_no_outer_waters_kJ_per_mol": -15.3}, {"hydrogen_bonds_given_to_the_outer_waters": 3, "hydrogen_bonds_taken_from_them": 6, "ωB97M-V_charge_on_them_e": 0.14, "ωB97M-V_chemical_potential_less_that_with_no_outer_waters_kJ_per_mol": -0.6}]}, {"species": "[Sb(C₆H₆O₇)(OH)]", "spin": "singlet", "coordination_number": 4, "shape": "distorted seesaw", "opposite_each_other": ["OH and carboxyl O (like atom 4) of C₆H₆O₇"], "bonds_to_the_centre": [{"donor": "alcohol O of C₆H₆O₇", "B3LYP-D4_lengths_Å": [2.018], "ωB97M-V_bond_orders": [0.65]}, {"donor": "carboxyl O (like atom 2) of C₆H₆O₇", "B3LYP-D4_lengths_Å": [2.094], "ωB97M-V_bond_orders": [0.53]}, {"donor": "carboxyl O (like atom 4) of C₆H₆O₇", "B3LYP-D4_lengths_Å": [2.892], "ωB97M-V_bond_orders": [0.07]}, {"donor": "OH", "B3LYP-D4_lengths_Å": [1.998], "ωB97M-V_bond_orders": [0.76]}], "ωB97M-V_charges_e": {"Sb": 1.68, "C₆H₆O₇": -1.14, "OH": -0.54}, "the_ligands'_movable_protons_are_on": {"carboxyl O (like atom 4)": 2}, "most_positive_proton": {"on": "O", "ωB97M-V_charge_e": 0.433, "B3LYP-D4_bond_length_Å": 0.977}, "ωB97M-V_levels_eV": {"highest filled": -10.209, "lowest empty": 0.39}, "ωB97M-V_dipole_D": 8.15, "ωB97M-V_SMD_solvation_energy_kJ_per_mol": -127.5, "CCSD_T1_diagnostic": 0.0165, "B3LYP-D4_zero_point_energy_kJ_per_mol": 375.6, "symmetry_number": 0.5, "searched": {"relaxations by the learned potential": 308, "constitutions ranked by DFT": 32, "forms that DFT began to relax": 9}, "other_forms": [{"form": "[Sb(C₆H₆O₇)(OH)(H₂O)]", "spin": "singlet", "shape": "seesaw", "donors": {"alcohol O of C₆H₆O₇": 1, "carboxyl O (like atom 2) of C₆H₆O₇": 1, "OH": 1, "H₂O": 1}, "the_ligands'_movable_protons_are_on": {"carboxyl O (like atom 4)": 2}, "free_energy_above_it_with_no_outer_waters_kJ_per_mol": {"ωB97M-V": 14.8, "PBE0-D3(BJ)": 11.2, "r²SCAN-D4": 8.3, "LC-ωPBE-D3(BJ)": 15.9}}, {"form": "[Sb(C₆H₅O₇)(H₂O)]", "spin": "singlet", "shape": "seesaw", "donors": {"alcohol O of C₆H₅O₇": 1, "carboxyl O (like atom 4) of C₆H₅O₇": 1, "carboxyl O (like atom 2) of C₆H₅O₇": 1, "H₂O": 1}, "the_ligands'_movable_protons_are_on": {"carboxyl O (like atom 4)": 1}, "free_energy_above_it_with_no_outer_waters_kJ_per_mol": {"ωB97M-V": 8.4, "PBE0-D3(BJ)": 5.4, "r²SCAN-D4": 6.2, "LC-ωPBE-D3(BJ)": 7.2}}], "B3LYP-D4_harmonic_wavenumbers_cm⁻¹": "27 42 55 77 94 108 116 156 189 234 235 257 282 303 310 357 421 484 493 497 543 552 563 578 611 632 658 677 694 818 850 878 919 936 941 945 1078 1089 1153 1174 1194 1212 1253 1287 1307 1331 1376 1385 1416 1421 1708 1732 1743 3067 3070 3119 3128 3637 3688 3691", "B3LYP-D4_atoms_Å": "Sb 0.000 0.000 0.000; O -1.430 -0.263 1.399; C -2.569 -0.989 0.984; C -2.534 -2.404 1.593; C -1.298 -3.195 1.254; O -0.391 -2.816 0.530; O -1.288 -4.391 1.837; C -3.824 -0.268 1.493; C -3.973 1.138 0.973; O -3.421 1.584 -0.019; O -4.815 1.862 1.709; C -2.622 -1.113 -0.568; O -1.553 -0.714 -1.210; O -3.596 -1.588 -1.134; H -3.412 -2.989 1.279; H -2.589 -2.322 2.690; H -3.810 -0.245 2.592; H -4.730 -0.822 1.199; O -0.512 1.901 -0.342; H -0.473 -4.872 1.594; H -4.916 2.751 1.317; H -1.483 2.000 -0.266", "forms_compared_with_outer_waters": {"about": "Each is from its own search, and as DFT left it. Their free energies are by ωB97M-V and the learned potential's vibrations, and are unsure by about 10 kJ/mol. ", "forms": [{"form": "[Sb(C₆H₆O₇)(OH)(H₂O)]", "spin": "singlet", "shape": "square pyramidal", "donors": {"alcohol O of C₆H₆O₇": 1, "carboxyl O (like atom 4) of C₆H₆O₇": 1, "carboxyl O (like atom 2) of C₆H₆O₇": 1, "OH": 1, "H₂O": 1}, "the_ligands'_movable_protons_are_on": {"carboxyl O (like atom 4)": 2}, "free_energy_kJ_per_mol": 0}, {"form": "[Sb(C₆H₆O₇)(OH)(H₂O)]", "spin": "singlet", "shape": "seesaw", "donors": {"alcohol O of C₆H₆O₇": 1, "carboxyl O (like atom 2) of C₆H₆O₇": 1, "OH": 1, "H₂O": 1}, "the_ligands'_movable_protons_are_on": {"carboxyl O (like atom 4)": 2}, "free_energy_kJ_per_mol": 13}, {"form": "[Sb(C₆H₆O₇)(OH)(H₂O)₂]", "spin": "singlet", "shape": "square pyramidal", "donors": {"alcohol O of C₆H₆O₇": 1, "carboxyl O (like atom 2) of C₆H₆O₇": 1, "OH": 1, "H₂O": 2}, "the_ligands'_movable_protons_are_on": {"carboxyl O (like atom 4)": 2}, "free_energy_kJ_per_mol": 25}]}, "its_clusters_with_outer_waters": [{"its_form_in_this_cluster": {"form": "[Sb(C₆H₆O₇)(OH)(H₂O)]", "spin": "singlet", "shape": "square pyramidal", "donors": {"alcohol O of C₆H₆O₇": 1, "carboxyl O (like atom 4) of C₆H₆O₇": 1, "carboxyl O (like atom 2) of C₆H₆O₇": 1, "OH": 1, "H₂O": 1}, "the_ligands'_movable_protons_are_on": {"carboxyl O (like atom 4)": 2}}, "hydrogen_bonds_given_to_the_outer_waters": 3, "hydrogen_bonds_taken_from_them": 8, "ωB97M-V_charge_on_them_e": -0.07, "B3LYP-D4_bonds_to_the_centre_Å": {"alcohol O of C₆H₆O₇": [2.029], "carboxyl O (like atom 2) of C₆H₆O₇": [2.163], "carboxyl O (like atom 4) of C₆H₆O₇": [2.837], "OH": [2.038], "H₂O": [2.466]}, "ωB97M-V_chemical_potential_less_that_with_no_outer_waters_kJ_per_mol": -17.0}], "the_first_cluster's_B3LYP-D4_atoms_Å": "Sb 0.000 0.000 0.000; O -1.895 0.093 0.719; C -2.855 -0.766 0.135; C -3.146 -1.940 1.087; C -1.940 -2.745 1.503; O -0.782 -2.458 1.180; O -2.238 -3.768 2.261; C -4.148 0.030 -0.078; C -4.003 1.204 -1.015; O -3.059 1.337 -1.795; O -4.994 2.059 -0.946; C -2.353 -1.331 -1.224; O -1.100 -1.110 -1.496; O -3.101 -1.973 -1.954; H -3.887 -2.627 0.650; H -3.597 -1.542 2.011; H -4.520 0.390 0.892; H -4.933 -0.622 -0.494; O -0.333 1.673 -1.117; H -1.420 -4.302 2.576; H -4.883 2.830 -1.621; H -1.248 1.606 -1.469; O -1.105 4.102 -0.194; H -0.393 4.683 0.112; H -0.662 3.263 -0.481; O -2.653 1.174 -4.582; H -2.957 1.272 -3.659; H -1.895 0.545 -4.505; O 1.579 -3.863 1.591; H 2.182 -3.284 2.081; H 0.798 -3.302 1.386; O -0.407 -0.425 -4.159; H 0.207 0.323 -3.990; H -0.625 -0.756 -3.263; O -2.264 4.909 -2.607; H -1.782 4.394 -3.302; H -1.843 4.654 -1.754; O -1.041 3.446 -4.594; H -1.661 2.683 -4.677; H -0.225 3.031 -4.238; O 0.258 1.441 1.984; H 1.002 2.059 1.889; H -0.567 1.993 2.100; O 0.466 -0.965 3.551; H 0.426 -0.078 3.143; H 0.112 -1.550 2.861; O -4.794 4.036 -2.572; H -3.847 4.361 -2.607; H -5.005 3.763 -3.478; O -0.242 -5.150 3.153; H -0.319 -6.087 2.914; H 0.545 -4.812 2.656; O 1.000 1.906 -3.447; H 1.951 2.060 -3.343; H 0.624 1.851 -2.530; O -2.164 2.573 1.909; H -1.943 3.213 1.197; H -2.320 1.725 1.437"}], "run_times": ["a search by a learned potential (OrbMol-v2, with a cheap continuum), with single points by B3LYP-D4 in C-PCM water in PySCF, 2 runs (3 to 10 atoms): 18 to 69 s each on 8 vCPUs (AMD EPYC).", "relaxation of the likeliest forms by B3LYP-D4 in C-PCM water, in PySCF, 3 runs (3 to 13 atoms): 17 to 179 s each on 4 vCPUs (AMD EPYC, Intel Xeon).", "a search by a learned potential (OrbMol-v2, with a cheap continuum), with single points and forces by B3LYP-D4 in C-PCM water in PySCF (13 atoms): 109 s on 8 vCPUs (AMD EPYC).", "vibrations by B3LYP-D4 in C-PCM water, in PySCF, 3 runs (3 to 10 atoms): 5 to 132 s each on 4 vCPUs (AMD EPYC).", "def2-TZVPD single points in PySCF, in four functionals in SMD water, and in ωB97M-V also in C-PCM and a vacuum, 12 runs (3 to 21 atoms): 11 to 1,113 s each on 4 vCPUs (AMD EPYC, Intel Xeon).", "a search for forms with more bound waters by a learned potential (OrbMol-v2, with a cheap continuum), with single points by B3LYP-D4 in C-PCM water in PySCF, 2 runs (13 to 28 atoms): 38 to 134 s each on 8 vCPUs (AMD EPYC).", "a search of outer waters by a learned potential (OrbMol-v2, with a cheap continuum), 13 runs (43 to 64 atoms): 504 to 1,247 s each on 32 vCPUs (AMD EPYC, Intel Xeon).", "relaxation with outer waters by B3LYP-D4 in C-PCM water, in PySCF, 10 runs (43 to 57 atoms): 337 to 1,266 s each on 16 vCPUs (AMD EPYC, Intel Xeon).", "def2-TZVPD single points in PySCF, in three functionals in SMD water, 4 runs (43 to 46 atoms): 534 to 665 s each on 16 vCPUs (AMD EPYC, Intel Xeon).", "vibrations with outer waters by B3LYP-D4 in C-PCM water, in PySCF, 14 runs (43 to 58 atoms): 1,460 to 3,276 s each on 32 vCPUs (AMD EPYC, Intel Xeon).", "a search by a learned potential (OrbMol-v2, with a cheap continuum), with single points by B3LYP-D4 in C-PCM water in PySCF (21 atoms): 308 s on 16 vCPUs (AMD EPYC).", "relaxation of the likeliest forms by B3LYP-D4 in C-PCM water, in PySCF, 2 runs (21 atoms): 449 to 549 s each on 8 vCPUs (AMD EPYC).", "a search by a learned potential (OrbMol-v2, with a cheap continuum), with single points and forces by B3LYP-D4 in C-PCM water in PySCF, 2 runs (21 to 31 atoms): 368 to 874 s each on 16 vCPUs (AMD EPYC).", "vibrations by B3LYP-D4 in C-PCM water, in PySCF, 5 runs (21 to 25 atoms): 385 to 1,168 s each on 16 vCPUs (AMD EPYC).", "def2-TZVPD single points in PySCF, in three functionals in SMD water, 8 runs (57 to 61 atoms): 830 to 1,379 s each on 32 vCPUs (AMD EPYC, Intel Xeon).", "relaxation of the likeliest forms by B3LYP-D4 in C-PCM water, in PySCF (28 atoms): 1,106 s on 16 vCPUs (AMD EPYC).", "def2-TZVPD single points in PySCF, in four functionals in SMD water, and in ωB97M-V also in C-PCM and a vacuum, 4 runs (22 to 25 atoms): 462 to 961 s each on 8 vCPUs (AMD EPYC, Intel Xeon).", "relaxation with outer waters by B3LYP-D4 in C-PCM water, in PySCF, 3 runs (58 to 64 atoms): 1,242 to 1,429 s each on 32 vCPUs (AMD EPYC, Intel Xeon).", "def2-TZVPD single points in PySCF, in three functionals in SMD water (64 atoms): 945 s on 60 vCPUs (AMD EPYC)."]}